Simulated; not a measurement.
{"material": "YGe on AlP(001)", "family": "metallic compounds on III–V and II–VI semiconductors", "design": {"semiconductor": "AlP", "face": "(001)", "contact": "YGe"}, "name": "YGe on AlP(001)", "semiconductor": "AlP", "semiconductor_face": "(001)", "contact": "YGe", "contact_structure": "CrB type", "contact_space_group": "Cmcm", "spin": "none, so any magnetic order is left out", "terminating_element": null, "segregated_element": null, "method": "Periodic cells of alternating semiconductor and contact, each with two interfaces and its own orientation of the contact, which takes the strain. The learned potential PET-MAD chose each cell's endings and arrangement. Our DFT code then relaxed all but the semiconductor's middle in r²SCAN (PAW, 480 eV). A barrier joins r²SCAN's Fermi level to the bulk's HSE06 band edges through the electrostatic potential in that middle, with spin–orbit coupling in the valence edge. It and the interface energy are means of the cell's two interfaces. The interface energy is against the bulk semiconductor and the strained contact, whose strain energy is the learned potential's, at the chemical potentials given, which are in the middle of any range that is left free, and against the pure element for any added atoms. That with no reservoir has each cell at the potentials that favour it least, of those that the two crystals allow. A relaxation has settled once its forces are under 0.12 eV/Å and the next step promises under 0.03 eV, or once they are under 0.35 eV/Å and two steps have gained under 0.03 eV.", "check_against_measurements": {"summary": "This method failed its comparison with measurements on such contacts. Against 47 published barriers of cleanly laid contacts on III–V crystals, nearly all pure metals and two on an antimony-covered face, it was 0.30 eV off (root mean square), and 0.19 eV too low on average. The difference between two contacts on one crystal was 0.22 eV off, which is worse than the 0.17 eV of predicting none, though the difference between two semiconductors under one metal did beat that. These compounds, the ordered alloys and interface energies are unchecked. So these values are this method's, and aren't known to be a real contact's.", "properties": {}}, "notes": ["every interface is clean and at 0 K; the search lets the outer 3 to 4 Å of each crystal mix, which for a reactive metal can take up most or all of the contact, as that may be only 11 Å thick", "the search is short and can miss the lowest arrangement, and the barriers have no image lowering or band bending", "the k-mesh is shifted to leave out the zone's centre, so states at a band's very edge aren't sampled; a negative barrier means that the Fermi level lies in the band, and its size is rough", "VASP supplied the band edges' small steps from the k-mesh to the true extrema, and the spin–orbit shift"], "caution": "Some of these results are doubtful; see the notes after them.", "electron_barrier_eV": 0.17, "hole_barrier_eV": 2.09, "hse06_band_gap_eV": 2.26, "interface_energy_J_per_m2": -0.08, "interface_energy_with_no_reservoir_J_per_m2": 1.12, "values_are": "means over the cells", "cells_without_a_result": 0, "barrier_standard_error_eV": 0.14, "barrier_standard_error_is": "from the 0.14 eV by which such a contact's cells usually scatter", "chemical_potentials_against_the_elements_eV": {"Al": -0.75, "P": -0.75, "Y": -1.0, "Ge": -1.0}, "cells": [{"contact_face": "(110)", "contact_strains_percent": [0.5, -2.2], "area_angstrom2": 89.8, "formula": "Al48Ge24P54Y33", "electron_barrier_eV": 0.17, "hole_barrier_eV": 2.09, "interface_energy_J_per_m2": -0.08, "rough_electron_barriers_at_the_semiconductors_upper_and_lower_faces_from_the_field_in_its_middle_eV": [0.05, 0.29], "k_mesh": [4, 2, 1], "largest_force_eV_per_angstrom": 0.044, "relaxation_settled": true, "thickest_mixed_layer_angstrom": 1.6, "contact_atoms": 57, "contact_atoms_over_3.6_angstrom_from_the_semiconductors": 40, "structure_from_the_learned_potential": {"lattice_angstrom": [[7.738, 0.0, 0.0], [0.0, 11.608, 0.0], [-1.939, 5.559, 38.025]], "species": ["Ge", "Ge", "Ge", "Ge", "Ge", "Ge", "Ge", "Ge", "Y", "Y", "Y", "Y", "Y", "Y", "Y", "Y", "P", "P", "P", "P", "P", "P", "Y", "Al", "Al", "Al", "Al", "Al", "Al", "P", "P", "P", "P", "P", "P", "Al", "Al", "Al", "Al", "Al", "Al", "P", "P", "P", "P", "P", "P", "Al", "Al", "Al", "Al", "Al", "Al", "P", "P", "P", "P", "P", "P", "Al", "Al", "Al", "Al", "Al", "Al", "P", "P", "P", "P", "P", "P", "Al", "Al", "Al", "Al", "Al", "Al", "P", "P", "P", "P", "P", "P", "Al", "Al", "Al", "Al", "Al", "Al", "P", "P", "P", "P", "P", "P", "Al", "Al", "Al", "Al", "Al", "Al", "P", "P", "P", "P", "P", "P", "Al", "Al", "Al", "Al", "Al", "Al", "P", "P", "P", "P", "P", "P", "Y", "Y", "Y", "Y", "Y", "Y", "Y", "Y", "Ge", "Ge", "Ge", "Ge", "Ge", "Ge", "Ge", "Ge", "Y", "Y", "Y", "Y", "Y", "Y", "Y", "Y", "Ge", "Ge", "Ge", "Ge", "Ge", "Ge", "Ge", "Ge", "Y", "Y", "Y", "Y", "Y", "Y", "Y", "Y"], "cartesian_positions_angstrom": [[1.934, 4.572, -14.849], [5.81, 4.573, -14.849], [5.805, 10.449, -14.649], [1.939, 10.449, -14.649], [3.872, 8.688, -14.201], [0.002, 8.704, -14.189], [0.004, 2.924, -14.075], [3.873, 2.928, -14.074], [3.87, 5.947, -13.169], [0.001, 5.96, -13.148], [3.873, 0.147, -12.731], [0.003, 0.128, -12.744], [5.768, 8.738, -12.015], [1.974, 8.739, -12.016], [5.813, 3.247, -11.86], [1.928, 3.248, -11.861], [5.794, 6.016, -11.123], [1.945, 6.018, -11.122], [3.87, 9.868, -10.371], [0.003, 1.897, -10.352], [3.872, 1.968, -10.34], [0.001, 9.763, -10.318], [-0.0, 7.094, -9.516], [1.998, 9.78, -8.915], [5.743, 9.78, -8.914], [5.807, 1.91, -8.912], [1.937, 1.911, -8.911], [5.095, 5.718, -8.829], [2.643, 5.725, -8.827], [5.807, 7.746, -7.575], [1.931, 7.747, -7.573], [5.828, 3.858, -7.547], [1.917, 3.86, -7.548], [1.933, 0.025, -7.501], [5.805, 0.025, -7.501], [3.869, 0.01, -6.134], [3.872, 3.852, -6.17], [3.87, 7.734, -6.142], [-0.0, 0.006, -6.135], [0.002, 3.872, -6.156], [-0.002, 7.741, -6.116], [3.869, 1.935, -4.788], [3.869, 5.804, -4.788], [3.869, 9.673, -4.788], [0.0, 1.935, -4.788], [0.0, 5.804, -4.788], [0.0, 9.673, -4.788], [5.804, 9.673, -3.42], [5.804, 1.935, -3.42], [5.804, 5.804, -3.42], [1.935, 9.673, -3.42], [1.935, 1.935, -3.42], [1.935, 5.804, -3.42], [5.804, 11.608, -2.052], [5.804, 3.869, -2.052], [5.804, 7.738, -2.052], [1.935, 11.608, -2.052], [1.935, 3.869, -2.052], [1.935, 7.738, -2.052], [0.0, 7.738, -0.684], [0.0, 0.0, -0.684], [0.0, 3.869, -0.684], [3.869, 7.738, -0.684], [3.869, 0.0, -0.684], [3.869, 3.869, -0.684], [0.0, 9.673, 0.684], [0.0, 1.935, 0.684], [0.0, 5.804, 0.684], [3.869, 9.673, 0.684], [3.869, 1.935, 0.684], [3.869, 5.804, 0.684], [1.935, 5.804, 2.052], [1.935, 9.673, 2.052], [1.935, 1.935, 2.052], [5.804, 5.804, 2.052], [5.804, 9.673, 2.052], [5.804, 1.935, 2.052], [1.935, 7.738, 3.42], [1.935, 11.608, 3.42], [1.935, 3.869, 3.42], [5.804, 7.738, 3.42], [5.804, 11.608, 3.42], [5.804, 3.869, 3.42], [3.869, 3.869, 4.788], [3.869, 7.738, 4.788], [3.869, 0.0, 4.788], [7.738, 3.869, 4.788], [7.738, 7.738, 4.788], [7.738, 0.0, 4.788], [3.868, 5.813, 6.172], [3.869, 9.672, 6.166], [3.868, 1.925, 6.17], [7.738, 5.813, 6.172], [7.738, 9.672, 6.166], [7.738, 1.926, 6.17], [5.804, 9.671, 7.515], [1.935, 9.671, 7.514], [5.803, 1.938, 7.525], [1.934, 1.938, 7.525], [1.934, 5.798, 7.528], [5.803, 5.798, 7.528], [5.804, 3.868, 8.887], [1.934, 3.867, 8.887], [1.934, 11.588, 8.918], [5.803, 11.588, 8.918], [1.934, 7.755, 8.924], [5.803, 7.755, 8.924], [0.001, 3.862, 10.241], [3.87, 3.862, 10.241], [0.0, 11.587, 10.276], [3.869, 11.587, 10.276], [-0.0, 7.768, 10.283], [3.869, 7.768, 10.283], [7.734, 5.77, 11.659], [3.865, 5.77, 11.659], [7.731, 1.961, 11.662], [3.862, 1.961, 11.662], [7.733, 9.676, 11.863], [3.864, 9.676, 11.863], [1.929, 0.435, 12.952], [5.798, 0.435, 12.952], [5.801, 7.259, 12.964], [1.932, 7.259, 12.964], [7.74, 3.905, 13.828], [3.871, 3.905, 13.828], [7.737, 9.674, 14.575], [3.868, 9.674, 14.575], [-0.001, 1.103, 15.184], [3.869, 1.103, 15.184], [3.869, 6.925, 15.256], [7.738, 6.925, 15.256], [1.936, 5.213, 15.678], [5.805, 5.213, 15.678], [1.932, 11.135, 16.058], [5.801, 11.135, 16.059], [5.802, 2.522, 16.923], [5.804, 8.268, 17.094], [1.933, 2.522, 16.923], [1.935, 8.268, 17.094], [3.868, 11.322, 18.189], [3.869, 5.484, 18.061], [-0.001, 11.322, 18.189], [0.0, 5.484, 18.061], [3.868, 8.503, 19.28], [3.868, 2.764, 19.201], [0.001, 8.503, 19.28], [-0.001, 2.763, 19.201], [5.804, 6.828, 19.924], [5.802, 1.102, 19.886], [1.935, 6.828, 19.925], [1.933, 1.102, 19.888], [5.801, 4.112, 21.054], [5.802, 9.886, 21.012], [1.932, 4.109, 21.052], [1.933, 9.887, 21.013], [3.872, 1.309, 22.085], [3.869, 7.094, 22.211], [-0.006, 1.309, 22.085], [-0.001, 7.094, 22.211]]}, "structure_relaxed_in_r2scan": {"lattice_angstrom": [[7.738, 0.0, 0.0], [0.0, 11.608, 0.0], [-1.94, 5.584, 38.01]], "species": ["Ge", "Ge", "Ge", "Ge", "Ge", "Ge", "Ge", "Ge", "Y", "Y", "Y", "Y", "Y", "Y", "Y", "Y", "P", "P", "P", "P", "P", "P", "Y", "Al", "Al", "Al", "Al", "Al", "Al", "P", "P", "P", "P", "P", "P", "Al", "Al", "Al", "Al", "Al", "Al", "P", "P", "P", "P", "P", "P", "Al", "Al", "Al", "Al", "Al", "Al", "P", "P", "P", "P", "P", "P", "Al", "Al", "Al", "Al", "Al", "Al", "P", "P", "P", "P", "P", "P", "Al", "Al", "Al", "Al", "Al", "Al", "P", "P", "P", "P", "P", "P", "Al", "Al", "Al", "Al", "Al", "Al", "P", "P", "P", "P", "P", "P", "Al", "Al", "Al", "Al", "Al", "Al", "P", "P", "P", "P", "P", "P", "Al", "Al", "Al", "Al", "Al", "Al", "P", "P", "P", "P", "P", "P", "Y", "Y", "Y", "Y", "Y", "Y", "Y", "Y", "Ge", "Ge", "Ge", "Ge", "Ge", "Ge", "Ge", "Ge", "Y", "Y", "Y", "Y", "Y", "Y", "Y", "Y", "Ge", "Ge", "Ge", "Ge", "Ge", "Ge", "Ge", "Ge", "Y", "Y", "Y", "Y", "Y", "Y", "Y", "Y"], "cartesian_positions_angstrom": [[1.926, 4.569, -14.836], [5.811, 4.569, -14.836], [5.801, 10.45, -14.666], [1.936, 10.45, -14.666], [3.869, 8.737, -14.204], [-0.0, 8.733, -14.172], [-0.0, 2.947, -14.046], [3.869, 2.951, -14.046], [3.869, 5.974, -13.156], [-0.0, 5.977, -13.139], [3.869, 0.141, -12.695], [-0.0, 0.111, -12.693], [5.774, 8.736, -12.02], [1.964, 8.736, -12.02], [5.81, 3.309, -11.829], [1.928, 3.309, -11.829], [5.783, 6.052, -11.126], [1.954, 6.052, -11.126], [3.869, 9.896, -10.381], [-0.0, 1.929, -10.335], [3.869, 1.971, -10.329], [-0.0, 9.87, -10.393], [-0.001, 7.149, -9.544], [1.977, 9.752, -8.976], [5.761, 9.751, -8.976], [5.803, 1.896, -8.913], [1.934, 1.896, -8.913], [5.111, 5.752, -8.82], [2.626, 5.752, -8.82], [5.804, 7.763, -7.547], [1.934, 7.763, -7.548], [5.82, 3.852, -7.548], [1.918, 3.852, -7.548], [1.932, -0.005, -7.517], [5.806, -0.005, -7.517], [3.869, 0.003, -6.161], [3.869, 3.848, -6.181], [3.869, 7.744, -6.153], [-0.0, 0.003, -6.159], [-0.0, 3.873, -6.174], [-0.0, 7.736, -6.13], [3.869, 1.935, -4.788], [3.869, 5.804, -4.788], [3.869, 9.673, -4.788], [0.0, 1.935, -4.788], [0.0, 5.804, -4.788], [0.0, 9.673, -4.788], [5.804, 9.673, -3.42], [5.804, 1.935, -3.42], [5.804, 5.804, -3.42], [1.935, 9.673, -3.42], [1.935, 1.935, -3.42], [1.935, 5.804, -3.42], [5.804, 11.608, -2.052], [5.804, 3.869, -2.052], [5.804, 7.738, -2.052], [1.935, 11.608, -2.052], [1.935, 3.869, -2.052], [1.935, 7.738, -2.052], [0.0, 7.738, -0.684], [0.0, 0.0, -0.684], [0.0, 3.869, -0.684], [3.869, 7.738, -0.684], [3.869, 0.0, -0.684], [3.869, 3.869, -0.684], [0.0, 9.673, 0.684], [0.0, 1.935, 0.684], [0.0, 5.804, 0.684], [3.869, 9.673, 0.684], [3.869, 1.935, 0.684], [3.869, 5.804, 0.684], [1.935, 5.804, 2.052], [1.935, 9.673, 2.052], [1.935, 1.935, 2.052], [5.804, 5.804, 2.052], [5.804, 9.673, 2.052], [5.804, 1.935, 2.052], [1.935, 7.738, 3.42], [1.935, 11.608, 3.42], [1.935, 3.869, 3.42], [5.804, 7.738, 3.42], [5.804, 11.608, 3.42], [5.804, 3.869, 3.42], [3.869, 3.869, 4.788], [3.869, 7.738, 4.788], [3.869, 0.0, 4.788], [7.738, 3.869, 4.788], [7.738, 7.738, 4.788], [7.738, 0.0, 4.788], [3.867, 5.811, 6.164], [3.867, 9.672, 6.162], [3.867, 1.928, 6.163], [7.736, 5.811, 6.164], [7.736, 9.672, 6.162], [7.736, 1.928, 6.163], [5.801, 9.669, 7.53], [1.932, 9.669, 7.53], [5.802, 1.942, 7.536], [1.932, 1.942, 7.536], [1.932, 5.798, 7.538], [5.802, 5.798, 7.539], [5.8, 3.869, 8.891], [1.93, 3.869, 8.891], [1.93, 11.594, 8.911], [5.799, 11.594, 8.911], [1.93, 7.75, 8.92], [5.799, 7.75, 8.92], [-0.004, 3.863, 10.257], [3.865, 3.863, 10.257], [-0.005, 11.604, 10.275], [3.864, 11.604, 10.275], [-0.005, 7.746, 10.288], [3.864, 7.746, 10.288], [7.733, 5.768, 11.664], [3.864, 5.768, 11.664], [7.733, 1.962, 11.664], [3.864, 1.962, 11.664], [7.733, 9.677, 11.847], [3.864, 9.677, 11.847], [1.929, 0.394, 12.936], [5.798, 0.395, 12.936], [5.798, 7.277, 12.99], [1.929, 7.277, 12.99], [7.733, 3.888, 13.872], [3.864, 3.888, 13.872], [7.732, 9.669, 14.58], [3.864, 9.669, 14.58], [-0.006, 1.077, 15.169], [3.863, 1.077, 15.169], [3.863, 6.93, 15.274], [7.733, 6.93, 15.274], [1.929, 5.208, 15.696], [5.798, 5.208, 15.698], [1.929, 11.12, 16.059], [5.798, 11.122, 16.059], [5.798, 2.515, 16.912], [5.798, 8.269, 17.099], [1.929, 2.513, 16.913], [1.929, 8.269, 17.099], [3.864, 11.318, 18.182], [3.863, 5.479, 18.065], [-0.006, 11.318, 18.182], [-0.005, 5.479, 18.065], [3.862, 8.534, 19.278], [3.864, 2.757, 19.198], [-0.005, 8.534, 19.278], [-0.006, 2.757, 19.198], [5.798, 6.845, 19.926], [5.798, 1.093, 19.888], [1.929, 6.847, 19.925], [1.929, 1.091, 19.887], [5.798, 4.13, 21.021], [5.798, 9.904, 21.0], [1.929, 4.132, 21.017], [1.929, 9.908, 21.006], [3.865, 1.323, 22.081], [3.864, 7.12, 22.216], [-0.007, 1.323, 22.081], [-0.007, 7.12, 22.216]]}}], "notes_on_the_results": {"notes": ["in cell 1 the two interfaces together are rich in the semiconductor's anions, as the search could choose among a face's endings and add atoms; a real contact with fewer to draw on could have another barrier", "in its cell the two crystals have mixed, so the interface isn't abrupt: the barrier there is that of the mixed layer found, and not of the contact's own crystal and face, and the interface energy includes the heat of that reaction, as far as this thin cell and short search let it go", "the search could add or remove atoms at the chemical potentials given, as if from a reservoir, and the interface energy includes what that gained; had the two crystals been their only source, with pure elements left over, the same cells would give 1.12 J/m², or less if those elements reacted in turn"]}, "run_times": ["structure search with the learned potential PET-MAD, 4 runs (75 to 200 atoms): 370 to 807 s each on 16 vCPUs (AMD EPYC, Intel Xeon).", "r²SCAN relaxation in our DFT code (159 atoms): 338 s on 16 vCPUs (Intel Xeon).", "r²SCAN single point in our DFT code (159 atoms): 720 s on 16 vCPUs (Intel Xeon)."]}